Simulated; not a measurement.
{"formula": "SrZnGe3", "space_group": "I4mm", "property": "Bader charges", "method": {"name": "r²SCAN, with Bader's analysis of the density", "program": "our DFT code", "known_error": "In our tests on over 100 crystals, our DFT code's and VASP's mean charges of an element differed by 0.01 e in the median, and by about 0.3 e at most, in perchlorates, where our DFT code's match a calculation with all the electrons."}, "notes": ["Sites are numbered by element in the order of the structure's list, and are given only where an element's atoms differ by 0.05 e or more.", "A Bader charge is not an oxidation state: in a salt it's usually smaller, and in an alloy it also counts how the atoms share the space.", "Our own script averages the atoms' charges, and gives any maximum of the density on a bond between two like atoms of a non-metal or metalloid to those atoms.", "Electrons between the atoms, as in an electride, count as an atom's unless the density has a maximum there."], "values": {"mean_charges_e": {"Sr": 1.42, "Zn": 0.03, "Ge": -0.48}, "charges_of_unlike_sites_e": {"Ge1": -0.44, "Ge2": -0.5}, "mean_basin_volumes_Å3": {"Sr": 19.4, "Zn": 17.2, "Ge": 23.5}}, "structure": {"cell": {"a": 4.673, "c": 9.812}, "sites": [["Sr", "2a", 0, 0, 0], ["Zn", "2a", 0, 0, 0.3666], ["Ge", "2a", 0, 0, 0.622], ["Ge", "4b", 0, 0.5, 0.2492]], "relaxed_in": "r²SCAN", "starting_structure": "a calculated one from the Alexandria database"}, "ground_state": {"method": "r²SCAN", "program": "our DFT code", "energy_above_hull_meV_per_atom": 92, "magnetic_order": "none"}, "run_times": {"this_property": ["Our DFT code, r²SCAN single point with Bader charges (5 atoms, 864 k-points): 31 s on 4 vCPUs (Intel Xeon)."]}}